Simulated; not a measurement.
{"property": "core-level binding energies and their shifts (XPS)", "surface": "bare cubic TaN(100), distorted", "species": "H (hydrogen atom), adsorbed whole. It is bonded to 1 Ta of the surface.", "structure_from": "r²SCAN+rVV10 in our DFT code relaxed it, after a search with a learned potential. It's the lowest structure found in which the adsorbate stays whole, and its reactions, which may lead lower, weren't searched for. In that functional it lies at -2.89 eV from the clean slab and the free adsorbate.", "series": ["Core levels after adsorption of single atoms on bare cubic TaN(100), distorted, changing the element", "Core levels after adsorption of H on the bare (100) faces of cubic nitrides and carbides, changing the compound"], "slab": "The slab was cut from the bulk crystal, with 3 atomic layers. The lowest is held at the bulk's places. The best arrangements from annealing with the learned potential PET-MAD-S were at most 0.01 eV lower in DFT. Here its cell has 48 Ta, 48 N and H in all, on 1.54 nm², which makes 0.65 of the added species per nm². Real cubic TaN has vacancies. This perfect, thin slab distorts, which lifts one top N in four and lowers the energy by about 0.17 eV for each top Ta. That pattern is this cell's, not a measured one, and an adsorbate can change it. The clean face is metastable, as a rearranged form of a slab of 64 atoms lies about 0.9 eV lower in r²SCAN+rVV10.", "definition": "A binding energy is the energy that takes one electron out of that atom's core shell, with the other electrons relaxed and the nuclei held, as in the main line of an X-ray photoelectron spectrum (XPS). It counts from the Fermi level. For a shift from a gas, the clean face's work function is added. A shift is this line less the other, so that a positive one is a higher binding energy. Its initial-state part is the change in the depth of the shell's Kohn–Sham level without a hole, and its final-state part is the rest, which is negative where the hole is better screened. Satellites, multiplets and vibrations are left out.", "method": "Plane-wave PAW DFT in VASP 6.6.1, in r²SCAN, RPBE and PBEsol, all on that one structure, with a cutoff of 450 eV, real-space projectors, Gaussian smearing of 0.15 eV, a Γ-centred 3×3 mesh, and the Coulomb kernel cut off across the vacuum. The PAW files are Ta_pv, N_GW and H. Each energy is the difference of two self-consistent total energies, with and without the hole (ΔSCF). The hole is spherical and has no spin, and the rest of the core is frozen. The runs have no spin. The electron goes to the Fermi level. Our own classical correction, for a charge and its mirror image with the calculated dipole, takes out the repulsion of the hole's periodic images. Charges are Bader's, from critic2, and count the hole's own. They're only a rough guide to a shift, since a hole makes its atom's basin swell, and the border between two atoms of one element moves easily. So a species' gain of Bader electrons overstates what the hole draws from the slab, most of all where its atom is bonded to the surface. A bond here is a distance within about 0.4 Å of the sum of two covalent radii.", "scale": "The calculation gives only differences, so each functional is made to match one measured line of each element, which no shift depends on: Ta 4f7/2 at 21.6 eV from the Fermi level in tantalum (as given by the X-Ray Data Booklet); N 1s at 405.52 eV in NH3 gas (as given by Jana and Herbert, 2023).", "known_errors": "Our lab check was on faces of metals, clean and with atoms or small molecules. r²SCAN missed 19 measured shifts of the substrate's own top atoms by 0.07 eV on average, or 20% of their mean size (RPBE by 0.06 eV and PBEsol by 0.06 eV), and by 0.1 at most, and had the right sign in 15 of the 15 of 0.2 eV or more. It missed 34 binding energies by 0.20 eV on average, or 0.05% (RPBE by 0.26 eV and PBEsol by 0.27 eV), and by 0.7 at most. In a change of those from one species or surface to another it missed by 0.29 eV, or 23% of the changes' mean size. That met our own marks. It had no case like this one, with such a species on this sort of substrate, so these values' errors may be larger. The scale of Ta is set in a metallic crystal, and carries over to other materials less well. On such scales r²SCAN's binding energies of gases were off from measurements by -0.1 to +0.1 eV for Sn, -1.2 to -0.3 eV for Ti, -1.1 to -0.3 eV for Cr, +0.3 to +0.4 eV for Fe and +0.2 to +0.9 eV for Co (at most 0.3%), and no other element was tested. A distance between such a line and another element's has that error too, and shifts between like compounds should be surer. On the molecules by which we chose the PAW files, r²SCAN's shifts differed on average from those of all-electron PySCF, whose whole core relaxes, by 0.19 eV for Ta (6%; 3 molecules; 0.07 eV in the final-state part alone) and 0.04 eV for N (1%; 8 molecules; 0.02 eV in the final-state part alone). In tests on Al, Cu or Ru, a line moved by 0.02 eV on average and 0.07 at most with the holes twice as far apart, at the same coverage (6 holes, in PBEsol); by 0.01 eV on average and 0.02 at most with a finer k-mesh (6 holes, in PBEsol); by 0.04 eV on average and 0.14 at most with a cutoff of 600 eV and exact projectors (6 holes, in r²SCAN). At the top of a tall species the holes' distance moved one by 0.11 eV. No thicker slab of a metal was tested. No shift of a surface species from a free molecule was checked against measurements, and such a one also has the error of the face's vacuum level. The lines are for this coverage, and include the field of the species in the other cells. In three PBEsol tests outside metals, a quarter of the coverage moved a line by 0.14 to 0.37 eV, or 14 to 27% of the species' change to the vacuum level. A line also depends on its structure: bonds 0.02 Å shorter moved one molecule's Hf 4f by 0.22 eV.", "substrate": {"about": "Its own lines are of a hole in a supercell of 128 atoms of the bulk crystal, at the slab's calculated lattice. The scales' crystals have lattices of their own, so even a pure metal's line can differ a little from the one that sets its scale.", "doubt": "Ta's levels in the clean slab's middle lie 0.8 eV higher than the bulk's, from the Fermi level in r²SCAN. So the slab is probably too thin, or too distorted, and its lines and shifts may be off by as much.", "binding_energy_eV": {"Ta 4f7/2": {"r²SCAN": 24.02, "RPBE": 23.92, "PBEsol": 23.89}, "N 1s": {"r²SCAN": 398.42, "RPBE": 398.45, "PBEsol": 398.64}}, "clean_face's_work_function_eV": {"r²SCAN": 3.28, "RPBE": 3.18, "PBEsol": 3.49}, "work_function_with_the_species_in_r²SCAN_eV": 3.45}, "lines": [{"line": "Ta 4f7/2", "atom": "Ta1", "which_is": "surface Ta bonded to H and 5 N", "atoms_like_it_with_itself": 1, "bond_lengths_ang": {"H": [1.79], "N": [2.18, 2.21, 2.21, 2.31, 2.36]}, "height_over_the_clean_face's_outermost_heavy_atom_ang": -0.5, "binding_energy_eV": {"r²SCAN": 23.73, "RPBE": 23.56, "PBEsol": 23.49}, "shifts": [{"from": "the substrate's own line", "eV": {"r²SCAN": -0.29, "RPBE": -0.36, "PBEsol": -0.4}, "initial-state_part_in_r²SCAN_eV": -0.43, "final-state_part_in_r²SCAN_eV": 0.14}], "in_r²SCAN": {"bader_charge_without_and_with_the_hole_e": [1.93, 1.39], "correction_for_the_hole's_images_already_included_eV": 0.0}}], "agreement_of_the_functionals": {"shifts_whose_sign_they_agree_on": 1, "shifts_whose_sign_they_disagree_on": 0, "their_mean_span": "0.11 eV, or 37% of the shifts' mean size"}, "clean_face's_top_atoms'_binding_energies_in_r²SCAN_eV": ["Ta bonded to 5 N, 0.7 Å deep: 23.85"], "structure": {"about": "In Å, with z along the outward normal. The atoms with lines are numbered, and the rest of the species and the slab's nearest atoms follow.", "cell_ang": [[12.409, 0.0, 0.0], [0.0, 12.409, 0.0], [0.0, 0.0, 17.0]], "atoms": ["Ta1 0.00 0.00 0.00", "H 0.11 -0.08 1.78", "N -1.59 -1.47 0.26", "N 1.65 -1.48 -0.07", "N -1.46 1.66 0.13", "N 1.62 1.65 -0.06", "N 0.03 0.24 -2.34", "Ta -1.35 -1.45 -2.10", "Ta -0.04 -2.91 -0.18", "Ta -2.96 0.11 -0.20", "Ta 1.47 -1.44 -2.28", "Ta -1.64 1.63 -2.19", "Ta 1.74 1.60 -2.29", "Ta 3.29 0.20 -0.17", "Ta -0.07 3.32 -0.17"]}, "run_times": ["the ground state of a slab in VASP, in PBEsol and then RPBE and then r²SCAN (97 atoms): 1,685 s on 16 vCPUs (AMD EPYC).", "a core hole of a slab in VASP, in PBEsol and then RPBE and then r²SCAN (97 atoms): 1,684 s on 16 vCPUs (Intel Xeon)."]}